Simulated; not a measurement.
{"formula": "Cd2SnSiP4", "space_group": "I-4", "property": "point defect", "of": {"defect": "Sb on Sn's site"}, "method": {"name": "DD-RSH-CAM supercell at one k-point, with the atoms held where r²SCAN left them after a search in PBEsol, and corrected for its size", "program": "VASP 6.6.1, with our DFT code for the band gap and the permittivities, and pydefect 0.10.1 for the correction", "known_error": "Seventeen donors' levels were 0.19 eV from measured ones on average, but the six deeper than 0.1 eV were 0.4 off and the worst 1.7."}, "notes": ["Charges from +1 to −1 were calculated, in a supercell of 48 atoms whose images lie 10.7 Å apart. There, at one mean-value k-point, away from Γ, VASP relaxed ten defect structures with PBEsol, and then, with r²SCAN, the best at each charge that the defect held. A relaxation stops, often at its first step in the second functional, once it is predicted to gain under 4 meV more in the first or 8 meV in the second, and that gain is counted. One that runs out of steps may have up to 50 meV left. The size correction (after Kumagai and Oba) uses a static permittivity of 12.7 to 13.0 by axis.", "VASP then ran DD-RSH-CAM on three of the defect's structures and on the perfect cell, with the atoms held. Those are the states that were stable in r²SCAN or might become so, and the hybrid hasn't tested any other charge. The valence-band top is the perfect cell's highest level, moved by r²SCAN's step from its k-point to the true top, and the gap of 2.0 eV is DD-RSH-CAM's by our DFT code. These values leave out spin–orbit coupling, which hardly changes the ground state's gap. DD-RSH-CAM's share of exact exchange falls from 100% at short range to 10% at long range, which is the inverse of the crystal's electronic permittivity, and is half way between at 0.4 Å.", "Only the nearest neighbours are listed, so longer bonds may be left out.", "The remaining notes are on the crystal's structure and ground state.", "The gap in r²SCAN is typically 20 to 30% too narrow, by our tests."], "caution": "Some of these results are doubtful; see the notes after them.", "values": {"host_band_gap_eV": 1.97, "stable_charges": [1, 0, -1], "transition_levels": [{"charges": "+1/0", "above_valence_band_eV": 1.63, "below_conduction_band_eV": 0.34}, {"charges": "0/-1", "above_valence_band_eV": 1.81, "below_conduction_band_eV": 0.17}]}, "structure": {"cell": {"a": 5.81, "c": 11.054}, "sites": [["Cd", "2a", 0, 0, 0], ["Cd", "2c", 0, 0.5, 0.25], ["Sn", "2b", 0, 0, 0.5], ["Si", "2d", 0, 0.5, 0.75], ["P", "8g", 0.2231, 0.2709, 0.6338]], "relaxed_in": "r²SCAN", "starting_structure": "a calculated one, made by putting other elements into a structure from the Materials Project or the Crystallography Open Database and relaxing it with the learned potential PET-OMat"}, "ground_state": {"method": "r²SCAN", "program": "our DFT code", "energy_above_hull_meV_per_atom": 4, "magnetic_order": "none"}, "notes_on_the_results": {"notes": ["As the Fermi level rises through the gap, the defect's charge goes from +1 to 0, then −1. (+1/0) lies 1.63 eV above the valence-band top and 0.34 eV below the conduction-band bottom. (0/−1) lies 1.81 eV above the valence-band top and 0.17 eV below the conduction-band bottom.", "Counting from the valence-band top, the study from r²SCAN's energies, in HSE06's gap of 2.0 eV, has (+1/0) at 1.42 eV; (0/−1) at 1.71 eV. That puts (+1/0) 0.54 eV and (0/−1) 0.24 eV below HSE06's conduction-band bottom.", "At a charge of +1, it has 4 P at 2.52 Å, where Sn had 4 P at 2.52 Å. At a charge of 0, with one unpaired electron and 81% of the atoms' spin on four P and one Sb, it has 4 P at 2.58 to 2.61 Å, where Sn had 4 P at 2.52 Å. At a charge of −1, it has 4 P at 2.59 to 2.70 Å, where Sn had 4 P at 2.52 Å, and lies 0.4 Å off the site.", "The charge 0 is stable by only 0.09 eV, which is within this method's error, so it may not be stable at all."]}, "run_times": {"this_property": ["Our DFT code, r²SCAN DFPT permittivity and Born charges with their ground state (8 atoms, 75 k-points, 7×7×7 k-mesh for the density and further k-points of its own for the field's response): 35 s on 16 vCPUs (AMD EPYC).", "Our DFT code, RPA@r²SCAN dielectric matrix at one q-point with its ground state (8 atoms, 4 k-points, 778 empty bands, 150 eV screening cutoff): 14 s on 16 vCPUs (AMD EPYC).", "Our DFT code, DD-RSH-CAM single point (8 atoms, 4×4×4 k-mesh): 31 s on 16 vCPUs (AMD EPYC).", "Our DFT code, DD-RSH-CAM's screened stand-in single point with band energies (8 atoms, 4×4×4 k-mesh, bands at 2 k-points): 54 s on 16 vCPUs (AMD EPYC).", "Our DFT code, r²SCAN single point (8 atoms, 4×4×4 k-mesh): 9 s on 4 vCPUs (AMD EPYC).", "Our DFT code, HSE06 single point with band energies (8 atoms, 4×4×4 k-mesh, bands at 2 k-points): 47 s on 16 vCPUs (AMD EPYC).", "Our DFT code, r²SCAN single point with band energies (8 atoms, 5×5×5 k-mesh, bands at 4 k-points): 9 s on 4 vCPUs (AMD EPYC).", "Our DFT code, r²SCAN DFPT Γ-point phonons, permittivity and Born charges with their ground state (8 atoms, 75 k-points, 7×7×7 k-mesh for the density and further k-points of its own for the field's response): 45 s on 16 vCPUs (AMD EPYC).", "pydefect, finite-size charge corrections, 12 runs: 2 to 3 s each on 4 vCPUs, summing to 35 s.", "Its runs, timed or not, include those on the perfect crystal, and the semilocal search for the defect's structures."]}}